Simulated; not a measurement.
{"formula": "Ti6FeRu5", "space_group": "Immm", "property": "magnetic ground state among collinear orders", "method": {"name": "r²SCAN", "program": "dft", "known_error": "On metals of V to Ni other than oxides and halides in our tests, it told rightly whether a magnet has a net moment or is an antiferromagnet in 82 of 96, made strong magnets' net moments 14% too large on average, and gave moments to 13 of 22 that have no magnetic order. Its competing phases and elements may have used any of our builds. Put on one zero, their energies agreed within 0.13 meV per atom in nine of ten, but about one magnetic run in fifty ended in another state."}, "notes": ["r²SCAN puts the magnetic metals Cr, Fe and Co too low in energy beside many of their compounds, so one that has been made can seem unstable, most of all where that element is among its competing phases."], "caution": "Some of these results are doubtful; see the notes after them.", "values": {"magnetic_order": "none", "kind_of_order_is_decided_in_this_method": true, "net_moment_μB_per_formula_unit": 0.0, "list_of_orders": [{"order": "parallel spins on Fe (0.2 μB on Fe)", "energy_meV_per_magnetic_atom": 0}, {"order": "spins opposed in half of the Fe–Fe pairs at 4.31 Å (0.3 μB on Fe)", "energy_meV_per_magnetic_atom": 15.1}, {"order": "spins opposed in all of the Fe–Fe pairs at 4.31 Å (0.4 μB on Fe)", "energy_meV_per_magnetic_atom": 28}]}, "structure": {"cell": {"a": 4.31, "b": 6.1, "c": 12.926}, "sites": [["Ti", "4g", 0, 0.2461, 0], ["Ti", "8l", 0, 0.2521, 0.3351], ["Fe", "2b", 0, 0.5, 0.5], ["Ru", "2c", 0.5, 0.5, 0], ["Ru", "4i", 0, 0, 0.1655], ["Ru", "4j", 0.5, 0, 0.3332]], "relaxed_in": "r²SCAN", "starting_structure": "a calculated one from the Alexandria database"}, "ground_state": {"method": "r²SCAN", "program": "dft", "energy_above_hull_meV_per_atom": 9}, "notes_on_the_results": {"notes": ["By their coarse meshes of k-points, the list's energies can be several meV off.", "This is the lowest state found from 12 collinear starts. The list's distances and energies, per Fe, are from rougher runs with fewer k-points, on the structure relaxed from parallel spins. With the two compared states relaxed and with the full k-points, this state lies 2.9 meV per Fe below the state whose large Fe spins are parallel."]}}